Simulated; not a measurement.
{"formula": "NpSe4Br6", "space_group": "P-1", "property": "electric field gradients and quadrupole couplings", "method": {"name": "r²SCAN+rVV10", "program": "dft", "known_error": "In our tests on 74 crystals, none a known magnet or with a U, 83 quadrupole couplings lay typically 10% from the measured ones, but small ones can be far off, and in four salts with nearly degenerate d orbitals Fe's Mössbauer splittings were mostly 1.6 to 3 times too large."}, "notes": ["The gradients are for atoms at rest. Vzz is the tensor's principal value of largest size. A coupling is the size of eQVzz/h, for the isotope's tabulated quadrupole moment Q (Stone, IAEA, INDC(NDS)-0833, 2021). A site's number counts its element's sites in the structure's order.", "Spin–orbit coupling is left out, which can move the gradients at and beside Np. In our tests it moved some heavy elements' by next to nothing, and Bi's in Bi₂Se₃ by over half.", "The gradients are those of the magnetic state, whose order, uneven filling of the orbitals or slight distortion can give a site a gradient or an asymmetry that the structure's symmetry forbids. Where it makes a site's atoms differ, the largest is given. An NQR line leaves out the hyperfine field of that order, which would split it.", "The remaining notes are on the crystal's structure and ground state.", "A partly filled 5f shell has several states in r²SCAN, and a calculation can end in one that is up to 0.1 eV per atom above the lowest, with another gap and another ranking of the magnetic orders.", "The ground state's moments on neptunium are the spins alone, without the orbital moments that spin–orbit coupling brings. The real moments on neptunium, and their order, may be quite different, or they may vanish.", "r²SCAN puts the filled 5f levels of neptunium too high and the empty ones too low, so the real gap may be much wider than r²SCAN's, as it was by 1.5 to 2 eV in our tests of three dioxides.", "r²SCAN+rVV10 can choose the wrong magnetic order, or give one to a crystal that really has none."], "caution": "Some of these results are doubtful; see the notes after them.", "values": {"sites": {"Np": {"Vzz_1e21_V_per_m2": null}, "Se1": {"Vzz_1e21_V_per_m2": -31.7, "asymmetry": 0.72}, "Se2": {"Vzz_1e21_V_per_m2": -34.6, "asymmetry": 0.63}, "Br1": {"Vzz_1e21_V_per_m2": 13.4, "asymmetry": 0.45, "Vzz_axis": "at 26° to its shortest bond (to Np)", "isotope": "79Br", "quadrupole_coupling_size_MHz": 99.9, "highest_NQR_line_MHz": 51.6}, "Br2": {"Vzz_1e21_V_per_m2": -11.5, "asymmetry": 0.51, "Vzz_axis": "at 90° to its shortest bond (to Np)", "isotope": "79Br", "quadrupole_coupling_size_MHz": 85.8, "highest_NQR_line_MHz": 44.7}, "Br3": {"Vzz_1e21_V_per_m2": -8.47, "asymmetry": 0.81, "Vzz_axis": "at 89° to its shortest bond (to Np)", "isotope": "79Br", "quadrupole_coupling_size_MHz": 63.3, "highest_NQR_line_MHz": 34.9}}}, "structure": {"cell": {"a": 7.002, "b": 6.764, "c": 7.704, "alpha": 99.78, "beta": 92.98, "gamma": 99.96}, "sites": [["Np", "1a", 0, 0, 0], ["Se", "2i", 0.2878, 0.37, 0.5289], ["Se", "2i", 0.4584, 0.6978, 0.6395], ["Br", "2i", 0.0659, 0.6344, 0.8122], ["Br", "2i", 0.1758, 0.9238, 0.3107], ["Br", "2i", 0.3511, 0.1939, 0.9223]], "relaxed_in": "r²SCAN+rVV10", "starting_structure": "a guess, made by putting other elements into another crystal's structure, and relaxing or resizing it with learned potentials"}, "ground_state": {"method": "r²SCAN+rVV10", "program": "dft", "energy_above_hull_meV_per_atom": 0, "magnetic_order": "ferromagnetic", "kind_of_order_is_decided_in_this_method": false}, "notes_on_the_results": {"notes": ["In 10²¹ V/m², Vzz comes out as −9.29 (asymmetry 0.55) at Np. That isn't given as a value, since the f shell may be partly filled, and this calculation can't be relied on for which of its orbitals are filled.", "By Löwdin's projections, Br1's p orbital along the axis of Vzz holds 1.68 electrons, and the two across it 1.82 each on average; Br2's p orbital along the axis of Vzz holds 1.86 electrons, and the two across it 1.75 each on average; Br3's p orbital along the axis of Vzz holds 1.84 electrons, and the two across it 1.74 each on average. These counts move charge from anions to cations, so they compare only between sites with like neighbours, and to about 0.03 electron. In our tests an imbalance of under 0.2 electron followed the gradient poorly.", "Where the asymmetry is near 1, Vzz's sign and axis say little.", "The remaining notes are on the crystal's structure and ground state.", "The crystal's relaxation moved far from the starting structure.", "The magnetic order is undecided, since the lowest states are too close to rank with confidence.", "The gap depends on the order: in r²SCAN+rVV10 and on the same k-points, another state, with opposed spins and no net moment, has a gap that is 0.14 eV wider."]}, "run_times": {"this_property": ["r²SCAN+rVV10 single point with electric field gradients (11 atoms, 120 k-points, spin-polarised): 1.7 min on 16 vCPUs (Intel Xeon).", "r²SCAN+rVV10 single point (11 atoms, 120 k-points, spin-polarised): 2.3 min on 16 vCPUs (Intel Xeon).", "Together these used 64 vCPU-minutes."]}}